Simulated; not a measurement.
{"formula": "Hf12TiAl3", "space_group": "P4/mmm", "property": "plasma frequency and Fermi velocity", "method": {"name": "r²SCAN", "program": "The DFT code and BoltzTraP2 26.3.1", "known_error": "In our tests on 28 metals, its plasma frequencies missed the measured ones by 13% in the median and were mostly too high, most of all in the magnets Fe and FeSn, at 1.7 and 2.6 times the measured."}, "notes": ["BoltzTraP2 interpolated the bands from 1088 irreducible k-points. The sums over the Fermi surface are at 300 K, without spin–orbit coupling. The plasma frequency is Drude's, unscreened. All electrons are taken to have one mean free path λ, which isn't calculated. Correlations that make electrons heavier are left out."], "structure": {"cell": {"a": 4.341, "c": 17.372}, "sites": [["Hf", "1a", 0, 0, 0], ["Hf", "1b", 0, 0, 0.5], ["Hf", "2g", 0, 0, 0.2535], ["Hf", "4i", 0, 0.5, 0.1267], ["Hf", "4i", 0, 0.5, 0.3765], ["Ti", "1c", 0.5, 0.5, 0], ["Al", "1d", 0.5, 0.5, 0.5], ["Al", "2h", 0.5, 0.5, 0.2517]], "relaxed_in": "r²SCAN", "starting_structure": "a calculated one from the Alexandria database"}, "values": {"plasma_frequency_eV": 2.53, "rms_fermi_velocity_1e5_m_per_s": 2.3, "resistivity_times_mean_free_path_1e-16_ohm_m2": 18.8, "lowest_plasma_frequency_eV": 2.11, "highest_plasma_frequency_eV": 2.72, "resistivity_times_mean_free_path_along_best_axis_1e-16_ohm_m2": 16.1, "resistivity_times_mean_free_path_along_worst_axis_1e-16_ohm_m2": 28.4}, "ground_state": {"method": "r²SCAN", "program": "dft", "energy_above_hull_meV_per_atom": 42, "magnetic_order": "none"}, "notes_on_the_results": {"notes": ["The plasma frequency is 2.72 eV in the ab plane and 2.11 along c, with a root mean square of 2.53. On their own k-mesh, these sums have 0.95 states per eV and atom at the Fermi level.", "The resistivity times λ is 16.1 × 10⁻¹⁶ Ω m² in the ab plane and 28.4 along c, with a harmonic mean of 18.8."]}, "run_times": {"this_property": ["r²SCAN single point with band energies, 9 runs (16 atoms, 243 k-points): from 13 s (bands at 40 k-points) to 2.8 min (bands at 1,088 k-points) on 16 vCPUs (Intel Xeon), summing to 11 min.", "BoltzTraP2, band interpolation and Boltzmann transport, 5 runs (16 atoms): from 3 s (13 bands, 180 irreducible k-points) to 17 s (13 bands, 1,088 irreducible k-points) on 4 vCPUs (AMD EPYC), summing to 36 s.", "Together these used 2.9 vCPU-hours."]}}